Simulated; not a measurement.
{"formula": "CoPt", "space_group": "P4/mmm", "property": "phonon-limited electrical resistivity", "method": {"name": "Harmonic phonons and their coupling to each spin's electrons by linear response in PBEsol, without spin–orbit coupling, and then the Boltzmann equation with the spins held in the ground state's order, whose result our own script scales to the converged plasma energies", "program": "dft", "known_error": "It leaves out magnons and disorder of the spins, and in our tests it gave 0.24 to 0.79 times the measured resistivities of seven magnets that are ordered at 300 K, and Fe's current a polarisation of 21%, against 77% measured in a film (arXiv:2412.20531)."}, "notes": ["The mesh of phonons stands for a supercell 13 Å wide.", "The resistivity that is given without an axis is the inverse of the conductivity's mean over directions, any mean free path is a mean too, and each plasma energy a root mean square.", "The current is shared between the spins by Ziman's formula, as if only phonons scattered, and no collision flipped a spin.", "Magnons and disorder of the spins are left out. They add to the resistivity and mix the two spins' currents, the more so the nearer the ordering temperature is, which isn't calculated here. Spin–orbit coupling, which mixes the spins, is left out too, and may matter with Pt.", "A magnet's phonons are interpolated plainly, with no correction from the mesh for the Fermi surface, which can put λ a fifth or more off.", "These numbers are for spins that are held in order, which can itself make directions differ. If the real crystal orders only below 300 K, or not at all, then at 300 K its current isn't polarised, and any disordered moments may scatter more than the phonons do.", "It's in PBEsol since the DFT code's linear response in r²SCAN doesn't take magnets.", "The remaining notes are on the crystal's structure and ground state.", "r²SCAN puts the magnetic metals Cr, Fe and Co too low in energy beside many of their compounds, so one that has been made can seem unstable, most of all where that element is among its competing phases.", "r²SCAN can give a metal moments that are too large, or that the real one lacks, and can choose the wrong order."], "caution": "Some of these results are doubtful; see the notes after them.", "values": {"resistivity_300K_microohm_cm": 3.9, "resistivity_by_axis_300K_microohm_cm": {"a": 3.6, "c": 4.5}, "current_weighted_mean_free_path_300K_nm": 32, "currents_spin_polarisation_towards_the_majority_percent": 69, "largest_size_of_that_polarisation_along_any_direction_percent": 72, "carriers_by_spin": {"majority": {"plasma_energy_eV": 5.4, "states_at_fermi_level_per_eV_per_atom": 0.2, "electron_phonon_coupling_lambda": 0.13, "transport_electron_phonon_coupling": 0.12}, "minority": {"plasma_energy_eV": 4.6, "states_at_fermi_level_per_eV_per_atom": 0.73, "electron_phonon_coupling_lambda": 0.4, "transport_electron_phonon_coupling": 0.49}}}, "measured": ["Measured on PtCo (ordered face-centred tetragonal, P4/mmm): resistivity 27 μΩ cm (slowly cooled, 23 wt% Co, approximate value)."], "structure": {"cell": {"a": 2.675, "c": 3.732}, "sites": [["Co", "1a", 0, 0, 0], ["Pt", "1d", 0.5, 0.5, 0.5]], "relaxed_in": "r²SCAN", "starting_structure": "a measured one from the Crystallography Open Database"}, "ground_state": {"method": "r²SCAN", "program": "dft", "energy_above_hull_meV_per_atom": 3, "magnetic_order": "ferromagnetic"}, "notes_on_the_results": {"notes": ["The values aren't for the structure given, but for the one to which it relaxes again in PBEsol, where its volume is 3.1% smaller. The moments within its atoms' spheres are 12% smaller than the ground state's, and its net moment is 2.22 μB per formula unit, against the ground state's 2.45.", "Any mean free path isn't scaled to the converged plasma energies, and its convergence wasn't checked. With an eighth of the points on the mesh for the Fermi surface, the resistivity differs by up to 1%. For any spin that carries much of the current, the full mesh's density of states is within 3% of the converged one. The phonons' own mesh wasn't refined."]}, "run_times": {"this_property": ["PBEsol single point (2 atoms, 360 k-points, spin-polarised): 5 s on 4 vCPUs (Intel Xeon).", "PBEsol relaxation, 2 runs (2 atoms, spin-polarised): 55 s (3,380 k-points, 6 steps) and 70 s (7,776 k-points, 5 steps) on 4 vCPUs (Intel Xeon).", "PBEsol DFPT electron–phonon coupling with its ground state and Boltzmann resistivity (2 atoms, 1,728 k-points, 64-point q-mesh, 32,768-point fine k- and q-mesh, spin-polarised): 19 min on 16 vCPUs (Intel Xeon).", "Together these used 5.2 vCPU-hours."]}}